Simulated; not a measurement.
{"formula": "ZrFe2BC", "space_group": "Cmcm", "property": "magnetic ground state among collinear orders", "method": {"name": "r²SCAN", "program": "dft", "known_error": "On metals of V to Ni other than oxides and halides in our tests, it told rightly whether a magnet has a net moment or is an antiferromagnet in 82 of 96, made strong magnets' net moments 14% too large on average, and gave moments to 13 of 22 that have no magnetic order. Its competing phases and elements may have used any of our builds. Put on one zero, their energies agreed within 0.13 meV per atom in nine of ten, but about one magnetic run in fifty ended in another state."}, "notes": ["The moments are spins alone, and a site's is that within a sphere whose radius is about 0.4 of its atom's shortest bond.", "r²SCAN puts the magnetic metals Cr, Fe and Co too low in energy beside many of their compounds, so one that has been made can seem unstable, most of all where that element is among its competing phases.", "Plain r²SCAN's moments in the antiferromagnetic metals that we tested were about right where the measured ones are large, but 1 to 2 μB too high where those are about 2 μB or less. Plain r²SCAN also gives moments, small or large, to many metals that have no magnetic order."], "caution": "Some of these results are doubtful; see the notes after them.", "values": {"magnetic_order": "antiferromagnetic", "kind_of_order_is_decided_in_this_method": true, "net_moment_μB_per_formula_unit": 0.0, "site_moments_μB": {"Fe": [1.96, -1.96], "B": [0.15, -0.15]}, "list_of_orders": [{"order": "the ground state's order (spins opposed in none of the Fe–Fe pairs at 2.37 Å, none at 2.44 Å and all at 3.75 Å)", "energy_meV_per_magnetic_atom": -7.9}, {"order": "parallel spins", "energy_meV_per_magnetic_atom": 0}, {"order": "spins opposed in none of the Fe–Fe pairs at 2.37 Å, all at 2.44 Å and none at 3.75 Å", "energy_meV_per_magnetic_atom": 72}, {"order": "spins opposed in none of the Fe–Fe pairs at 2.37 Å, all at 2.44 Å and all at 3.75 Å", "energy_meV_per_magnetic_atom": 91}, {"order": "spins opposed in all of the Fe–Fe pairs at 2.37 Å, none at 2.44 Å and none at 3.75 Å", "energy_meV_per_magnetic_atom": 259}]}, "structure": {"cell": {"a": 3.291, "b": 10.106, "c": 6.595}, "sites": [["Zr", "4c", 0, 0.4587, 0.25], ["Fe", "8f", 0, 0.1771, 0.0639], ["B", "4c", 0, 0.7372, 0.25], ["C", "4a", 0, 0, 0]], "relaxed_in": "r²SCAN", "starting_structure": "a calculated one from the Alexandria database"}, "ground_state": {"method": "r²SCAN", "program": "dft", "energy_above_hull_meV_per_atom": 149}, "notes_on_the_results": {"notes": ["By their coarse meshes of k-points, the list's energies can be several meV off.", "Spins are parallel out to 3.29 Å, and opposed in all of the Fe–Fe pairs at 3.68 Å and in none at 3.97 Å. The spins form (010) layers 1.5 to 3.6 Å apart, two up and two down.", "This is the lowest state found from 20 collinear starts. The list's distances and energies, per Fe, are from rougher runs with fewer k-points, on the structure relaxed from parallel spins. With the two compared states relaxed and with the full k-points, this state lies 24 meV per Fe below parallel spins. The list leaves out further states, from +142 up.", "This order ends lower than in the list, after a relaxation that strains the crystal by up to 1.9%."]}}